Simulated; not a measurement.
{"formula": "CsTi3F9", "space_group": "C2/m", "property": "relaxed structure and formation energy", "method": {"name": "r²SCAN+U (U = 1.4 eV on Ti)", "program": "dft", "known_error": "On oxides and halides with a U in our tests, it missed measured formation enthalpies by 0.03 eV per atom and volumes by 1% on average. Its competing phases and elements may have used any of our builds. Put on one zero, their energies agreed within 0.13 meV per atom in nine of ten, but about one magnetic run in fifty ended in another state."}, "notes": ["A learned potential took the relaxation's first steps, and DFT finished it. No distortion of lower symmetry was looked for, except any that an order of spins or orbitals brings, so the crystal may be unstable against one.", "The hull is built from a list of measured and predicted phases of these elements, in the same method. Most of those were relaxed by a learned potential and then loosely by DFT, which in a few left the potential's cell as it was.", "The energies of the metals with a U, and of O₂, F₂ and Cl₂, each have a shift that is fitted to measured formation enthalpies.", "In our tests on fluorides of Cr and Co, the method favoured the metal's higher valence by about 0.2 eV per metal atom, which bears on the energy above the hull.", "The states at the Fermi level are averaged over about 0.1 eV.", "A label such as Ti1 counts that element's sites, in the structure's order.", "The formation energy is relative to bcc Cs, Ti's fitted energy and F₂'s fitted energy.", "r²SCAN+U can choose the wrong magnetic order, or give one to a crystal that really has none.", "A U can give moments to a compound with one d electron that really has none, as it does the metal SrVO₃, and VO₂, whose ions really pair.", "With a U, an order of the d orbitals can distort a crystal far more than it really does."], "caution": "Some of these results are doubtful; see the notes after them.", "structure": {"cell": {"a": 7.711, "b": 13.311, "c": 3.964, "beta": 90.96}, "sites": [["Cs", "2a", 0, 0, 0], ["Ti", "2d", 0, 0.5, 0.5], ["Ti", "4f", 0.25, 0.25, 0.5], ["F", "2b", 0, 0.5, 0], ["F", "4e", 0.25, 0.25, 0], ["F", "4h", 0, 0.2027, 0.5], ["F", "8j", 0.2005, 0.3992, 0.5067]], "relaxed_in": "r²SCAN+U (U = 1.4 eV on Ti)", "before_relaxation": {"source": "a calculated one from the Alexandria database", "space_group": "P6/mmm", "cell": {"a": 7.776, "c": 4.003}, "sites": [["Cs", "1a", 0, 0, 0], ["Ti", "3g", 0.5, 0, 0.5], ["F", "3f", 0.5, 0, 0], ["F", "6m", 0.2071, 0.4142, 0.5]]}}, "values": {"formation_energy_eV_per_atom": -3.548, "energy_above_hull_meV_per_atom": 4, "band_gap_eV": 0.0, "states_at_fermi_level_per_eV_per_atom": 0.23, "unenhanced_sommerfeld_coefficient_mJ_per_K2_per_mol_of_atoms": 0.55, "density_g_per_cm3": 3.65, "volume_Å3_per_atom": 15.65, "magnetic_order": "ferromagnetic", "kind_of_order_is_decided_in_this_method": false, "net_moment_μB_per_formula_unit": 4.0, "dimensions_of_bonding": 3, "is_polar": false, "nearest_neighbours_Å": {"Ti–F": 1.98, "Cs–F": 3.29}, "neighbours": {"Cs": "12 F (4 at 3.29, 4 at 3.35 and 4 at 3.37 Å) [6 more F at 3.85 to 3.86 Å]", "Ti1 and Ti2": "6 F at 1.98 to 2.05 Å [TiF₆ octahedron, angles 82 to 98°]", "F1 and F2": "2 Ti at 1.98 Å (180° apart)", "F3 and F4": "2 Ti at 2.02 to 2.05 Å (142 to 144° apart) and 2 Cs at 3.29 to 3.37 Å"}, "shortest_distances_of_other_pairs_Å": {"Ti–Ti": 3.85, "Cs–Cs": 3.96}, "lowest_mixture_of_other_formulas": [{"formula": "CsTiF4", "space_group": "P4/nmm", "share_of_atoms": 0.462, "formation_energy_eV_per_atom": -3.555, "structure_is_from": "the Materials Project"}, {"formula": "TiF3", "space_group": "C2/c", "share_of_atoms": 0.308, "formation_energy_eV_per_atom": -3.682, "structure_is_from": "the Materials Project"}, {"formula": "TiF2", "space_group": "Fm-3m", "share_of_atoms": 0.231, "formation_energy_eV_per_atom": -3.371, "structure_is_from": "the Materials Project"}], "energy_above_that_mixture_meV_per_atom": 4}, "notes_on_the_results": {"notes": ["The crystal's relaxation began in space group P6/mmm with 13 atoms in the primitive cell, and didn't keep that symmetry.", "Through its 6 F, each Ti shares corners with 6 Ti (Ti–F–Ti 142 to 180°). That count leaves out Cs.", "No other structure of this formula was found to lie lower.", "The magnetic order is undecided, since the lowest states are too close to rank with confidence.", "Occupations of the d shells' natural orbitals, out of 1 for each spin, with U = 1.4 eV on Ti: Ti1, majority 0.99, 0.46, 0.15, 0.14, 0.07 and minority 0.14, 0.13, 0.06 × 2, 0.05; Ti2, majority 0.99, 0.37, 0.16, 0.15, 0.08 and minority 0.15, 0.14, 0.07, 0.06, 0.05.", "The electrons with a U may settle in several states, and this is the lowest that a search found in this cell. The orbitals with a U have less symmetry than the starting structure, and the atoms were free to follow.", "Its Fermi level lies about 0.6 eV above a gap of about 0.3 eV, with 1 electron between them for every 13 atoms.", "The crystal comes out as a metal with its U, which suits insulators: a U favours moments, and an order of charges or orbitals that would open a gap can be missed."]}, "run_times": {"relaxation_and_ground_state": ["The learned potential PET-MAD, first guess at the structure, which DFT may not use (13 atoms): 10 s on 4 vCPUs (Intel Xeon).", "r²SCAN+U single point, 7 runs (13 atoms): from 18 s (32 k-points, spin-polarised, light settings) to 45 s (54 k-points, spin-polarised) on 4 vCPUs (Intel Xeon), summing to 3.5 min.", "r²SCAN+U single point, 12 runs (spin-polarised, light settings): from 11 s (13 atoms, 144 k-points) to 1.9 min (26 atoms, 80 k-points) on 16 vCPUs, summing to 8.5 min.", "r²SCAN+U search for the lowest filling of the orbitals, 3 runs (13 atoms, spin-polarised, light settings): from 17 s (12 k-points) to 11 min (16 k-points) on 4 vCPUs (Intel Xeon), summing to 16 min.", "r²SCAN+U relaxation, 6 runs (spin-polarised): from 75 s (13 atoms, 250 k-points, 9 steps) to 3.9 min (26 atoms, 224 k-points, 4 steps) on 16 vCPUs (Intel Xeon), summing to 13 min.", "r²SCAN+U single point with band energies, 2 runs (13 atoms, 448 k-points, spin-polarised): 13 s (bands at 27 k-points) and 43 s (bands at 339 k-points) on 16 vCPUs.", "Together these used 7.3 vCPU-hours."]}}